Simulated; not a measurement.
{"material": "amorphous Zr₀.₆Ta₀.₄O₂.₂ on Si", "family": "amorphous insulators on silicon, germanium and other cubic channels", "design": {"channel": "Si", "host": "Zr", "guest": "Ta", "share": 0.4, "nitrogen": 0}, "what": "one cell of amorphous Zr₀.₆Ta₀.₄O₂.₂", "formula": "Ta12Zr18O66", "method": "Quenched from the melt with the learned potential PET-MAD, which also gave the vibrations, and relaxed with its cell in r²SCAN (our DFT code). The gap with vibrations is from one snapshot, so its difference from the gap at rest is noisy. A gap is at Γ. It passes over one filled level for every 20 anions, and up to as many empty ones that are spread over fewer than ten atoms. The optical permittivity is from r²SCAN in VASP.", "check_against_measurements": {"summary": "This method failed its check, against internal photoemission from one group on 12 channels and photoemission from seven groups on silicon. Between channels, a change in the insulator's conduction edge over the channel's valence edge was 0.68 eV off (root mean square), where 0.5 was allowed and predicting no change gives 0.70. A change of insulator was 0.69 eV off for electrons, against 0.64, and 0.87 for holes, against 0.92. Without silica, both were about twice as far off as predicting no change. Against internal photoemission, the conduction edges of insulators other than silica lay 0.5 eV too low on silicon, on average, and 0.5 eV too high on germanium. Barriers for holes were 0.7 eV too high on average, and Al₂O₃'s and HfO₂'s on silicon 0.9 to 2.3 eV too high. Nine of the alloy channels weren't compared, SiGe among them. The channel's gap, which the barrier for electrons subtracts, is unchecked, as are the density, the permittivity and the bonds.", "properties": {}}, "caveats": ["By our own rule, a cell is partly crystallised if its cations' strongest Bragg peak is over half a perfect crystal's. Glassy ones have 0.15 to 0.4 of it, and some lie between.", "The hybrid's gaps of these glasses can miss those of real films by about 2 eV either way. Silica's is 9.9 eV against a measured 8.9 (Afanas'ev and Stesmans, 2000)."], "quench_ps": 13.8, "partly_crystallised": false, "density_g_cm3": 6.116, "optical_permittivity_zz": 4.299, "gap_ev": {"r2scan": 4.052, "hse06": 5.104, "dielectric_dependent_pbe0": 5.711, "dielectric_dependent_pbe0_with_vibrations": 5.198}, "cations": {"Ta": {"anions_around": 5.75, "median_bond_angstrom": 1.972}, "Zr": {"anions_around": 6.333, "median_bond_angstrom": 2.12}}, "largest_force_left_ev_angstrom": 0.055, "structure_from_learned_potential": {"lattice_angstrom": [[10.967, 0.0, 0.0], [0.0, 10.967, 0.0], [0.0, 0.0, 10.967]], "sites_fractional": [["O", 0.2198, 0.2296, 0.5684], ["O", 0.5413, 0.6777, 0.9091], ["Ta", 0.1794, 0.8905, 0.1903], ["Ta", 0.5122, 0.4133, 0.1971], ["O", 0.6805, 0.4458, 0.5807], ["O", 0.2235, 0.4936, 0.9984], ["O", 0.5393, 0.863, 0.7319], ["O", 0.7238, 0.9915, 0.8266], ["Zr", 0.3815, 0.9182, 0.8323], ["Ta", 0.8634, 0.1126, 0.453], ["O", 0.3988, 0.9062, 0.5047], ["Zr", 0.5466, 0.996, 0.5923], ["O", 0.0508, 0.5583, 0.1543], ["Ta", 0.8441, 0.4496, 0.5337], ["O", 0.8117, 0.5864, 0.1098], ["O", 0.7593, 0.773, 0.6813], ["Zr", 0.1032, 0.5169, 0.6048], ["O", 0.5909, 0.1354, 0.9762], ["O", 0.8366, 0.5311, 0.3719], ["O", 0.3753, 0.4818, 0.2603], ["Zr", 0.1574, 0.0994, 0.9263], ["O", 0.5766, 0.2488, 0.6969], ["O", 0.6207, 0.8772, 0.4596], ["Zr", 0.1662, 0.6702, 0.999], ["Zr", 0.947, 0.0738, 0.1448], ["O", 0.646, 0.782, 0.1065], ["Ta", 0.6939, 0.9114, 0.9755], ["O", 0.4775, 0.1399, 0.4891], ["O", 0.3426, 0.0719, 0.9429], ["O", 0.7848, 0.7697, 0.9285], ["O", 0.0178, 0.1717, 0.4204], ["O", 0.9721, 0.1271, 0.9514], ["Ta", 0.1539, 0.2909, 0.4213], ["Zr", 0.8844, 0.6842, 0.7862], ["Zr", 0.8434, 0.9719, 0.6932], ["O", 0.0548, 0.6832, 0.3448], ["O", 0.8314, 0.7766, 0.2858], ["Zr", 0.4552, 0.0885, 0.0939], ["O", 0.9999, 0.3903, 0.928], ["O", 0.5849, 0.3648, 0.3408], ["Zr", 0.2153, 0.563, 0.3011], ["Zr", 0.0666, 0.3708, 0.1004], ["Ta", 0.9052, 0.63, 0.2519], ["Zr", 0.6721, 0.885, 0.2818], ["O", 0.6283, 0.4226, 0.016], ["O", 0.2508, 0.1618, 0.3528], ["O", 0.9538, 0.2492, 0.1738], ["O", 0.7961, 0.9817, 0.0871], ["O", 0.5734, 0.0131, 0.2093], ["O", 0.5253, 0.655, 0.569], ["O", 0.3085, 0.7765, 0.719], ["O", 0.5125, 0.9127, 0.9796], ["O", 0.8041, 0.0614, 0.3068], ["O", 0.1475, 0.9424, 0.5828], ["Zr", 0.0543, 0.8497, 0.437], ["Ta", 0.1472, 0.8177, 0.7094], ["O", 0.3108, 0.6734, 0.4203], ["O", 0.2659, 0.7069, 0.1772], ["Zr", 0.2906, 0.0698, 0.5078], ["O", 0.0714, 0.8017, 0.0821], ["O", 0.5091, 0.7682, 0.2871], ["O", 0.2072, 0.4707, 0.7412], ["O", 0.7785, 0.28, 0.8532], ["O", 0.1825, 0.9379, 0.8361], ["O", 0.0766, 0.6751, 0.8292], ["O", 0.9285, 0.1286, 0.6927], ["O", 0.4095, 0.3426, 0.8684], ["O", 0.7141, 0.084, 0.565], ["O", 0.9665, 0.8562, 0.7539], ["O", 0.7327, 0.57, 0.8316], ["O", 0.1035, 0.707, 0.5763], ["O", 0.1987, 0.2655, 0.0232], ["O", 0.9058, 0.9471, 0.5098], ["O", 0.3467, 0.93, 0.1506], ["O", 0.5321, 0.5853, 0.1259], ["Ta", 0.94, 0.2669, 0.8152], ["Zr", 0.6039, 0.6905, 0.7286], ["O", 0.3168, 0.7646, 0.9583], ["O", 0.449, 0.2681, 0.1373], ["O", 0.9097, 0.5894, 0.6198], ["Zr", 0.4475, 0.7629, 0.0971], ["O", 0.134, 0.0408, 0.1061], ["Zr", 0.6111, 0.2743, 0.5236], ["Ta", 0.6699, 0.5968, 0.005], ["O", 0.0108, 0.4048, 0.4737], ["Ta", 0.2455, 0.3688, 0.8756], ["O", 0.3851, 0.0381, 0.6897], ["O", 0.2142, 0.8994, 0.3627], ["O", 0.942, 0.3803, 0.6826], ["O", 0.1425, 0.2368, 0.8026], ["Ta", 0.4519, 0.7544, 0.4494], ["O", 0.2206, 0.4629, 0.4735], ["O", 0.7969, 0.2782, 0.4749], ["O", 0.1612, 0.3813, 0.2656], ["Zr", 0.5947, 0.2823, 0.8783], ["O", 0.0166, 0.9423, 0.2715]]}, "structure_after_r2scan": {"lattice_angstrom": [[11.04, -0.216, 0.227], [-0.216, 10.693, 0.306], [0.227, 0.306, 11.217]], "sites_fractional": [["O", 0.2103, 0.2068, 0.5904], ["O", 0.5247, 0.6669, 0.9168], ["Ta", 0.1848, 0.8749, 0.2073], ["Ta", 0.4788, 0.4054, 0.193], ["O", 0.6891, 0.4794, 0.5234], ["O", 0.2367, 0.5072, 0.9888], ["O", 0.5412, 0.8598, 0.7279], ["O", 0.7407, 0.9912, 0.832], ["Zr", 0.3822, 0.9154, 0.8265], ["Ta", 0.8436, 0.1057, 0.4372], ["O", 0.3985, 0.8975, 0.5063], ["Zr", 0.5545, 0.9879, 0.5819], ["O", 0.0724, 0.5501, 0.1504], ["Ta", 0.8516, 0.4627, 0.4855], ["O", 0.8176, 0.5946, 0.0927], ["O", 0.7433, 0.7304, 0.6728], ["Zr", 0.0942, 0.517, 0.6279], ["O", 0.5748, 0.1648, 0.9404], ["O", 0.8875, 0.5251, 0.3308], ["O", 0.3171, 0.4477, 0.218], ["Zr", 0.1677, 0.1057, 0.9246], ["O", 0.5942, 0.2956, 0.6817], ["O", 0.6203, 0.882, 0.4425], ["Zr", 0.155, 0.6699, 0.002], ["Zr", 0.9595, 0.0509, 0.1422], ["O", 0.6427, 0.7619, 0.0987], ["Ta", 0.698, 0.9026, 0.9762], ["O", 0.4931, 0.144, 0.4867], ["O", 0.3459, 0.065, 0.9323], ["O", 0.7632, 0.7501, 0.911], ["O", 0.0002, 0.1686, 0.4327], ["O", 0.986, 0.1281, 0.9617], ["Ta", 0.1375, 0.2834, 0.4553], ["Zr", 0.8658, 0.6536, 0.7707], ["Zr", 0.8653, 0.9998, 0.7004], ["O", 0.072, 0.7035, 0.3342], ["O", 0.8232, 0.7664, 0.2761], ["Zr", 0.465, 0.0843, 0.068], ["O", 0.0041, 0.377, 0.9858], ["O", 0.538, 0.3924, 0.3436], ["Zr", 0.2005, 0.5594, 0.3132], ["Zr", 0.1079, 0.3556, 0.1262], ["Ta", 0.9255, 0.6552, 0.2032], ["Zr", 0.679, 0.8771, 0.264], ["O", 0.6111, 0.4184, 0.042], ["O", 0.2469, 0.1815, 0.3728], ["O", 0.9896, 0.2195, 0.1864], ["O", 0.8206, 0.9452, 0.0768], ["O", 0.6067, 0.9924, 0.1402], ["O", 0.5093, 0.6517, 0.575], ["O", 0.2985, 0.7747, 0.7318], ["O", 0.5149, 0.9068, 0.9637], ["O", 0.7985, 0.0452, 0.294], ["O", 0.1469, 0.9455, 0.5826], ["Zr", 0.0562, 0.8532, 0.45], ["Ta", 0.1393, 0.818, 0.7206], ["O", 0.3207, 0.6594, 0.4092], ["O", 0.261, 0.708, 0.1787], ["Zr", 0.298, 0.0695, 0.5131], ["O", 0.0411, 0.7783, 0.1079], ["O", 0.5107, 0.7731, 0.2808], ["O", 0.228, 0.4969, 0.7407], ["O", 0.7903, 0.2909, 0.871], ["O", 0.1736, 0.9526, 0.8225], ["O", 0.0687, 0.6826, 0.8433], ["O", 0.947, 0.156, 0.7274], ["O", 0.4311, 0.3836, 0.8545], ["O", 0.7296, 0.0712, 0.5806], ["O", 0.9504, 0.8389, 0.7372], ["O", 0.7013, 0.5394, 0.8383], ["O", 0.1072, 0.7082, 0.5848], ["O", 0.23, 0.2654, 0.0205], ["O", 0.9064, 0.9519, 0.5127], ["O", 0.352, 0.9305, 0.1575], ["O", 0.5079, 0.5835, 0.1326], ["Ta", 0.9545, 0.2908, 0.851], ["Zr", 0.5826, 0.6763, 0.7338], ["O", 0.303, 0.7821, 0.9678], ["O", 0.4532, 0.2383, 0.158], ["O", 0.907, 0.5879, 0.5863], ["Zr", 0.4405, 0.7648, 0.0964], ["O", 0.1408, 0.0094, 0.0934], ["Zr", 0.5988, 0.3084, 0.5075], ["Ta", 0.6546, 0.5966, 0.0109], ["O", 0.9907, 0.3731, 0.5434], ["Ta", 0.2668, 0.3917, 0.8717], ["O", 0.3958, 0.037, 0.6794], ["O", 0.221, 0.9112, 0.366], ["O", 0.9666, 0.4579, 0.7659], ["O", 0.1502, 0.2647, 0.8146], ["Ta", 0.4551, 0.7515, 0.446], ["O", 0.2016, 0.4576, 0.4889], ["O", 0.7769, 0.2773, 0.4495], ["O", 0.1066, 0.3861, 0.3092], ["Zr", 0.6121, 0.324, 0.8584], ["O", 0.0238, 0.9387, 0.2817]]}, "run_times": ["r²SCAN and HSE06 on the channel's crystal in our DFT code (8 atoms): 26 s on 16 vCPUs (Intel Xeon).", "melt, quench and vibrations of the glass with PET-MAD, 6 runs (96 atoms): 2,016 to 2,925 s each on 4 vCPUs (AMD EPYC).", "r²SCAN relaxation of the glass in our DFT code, 6 runs (96 atoms): 234 to 653 s each on 16 vCPUs (AMD EPYC, Intel Xeon).", "levels of the glass in our DFT code, once with HSE06 and twice with dielectric-dependent PBE0, 6 runs (96 atoms): 194 to 673 s each on 16 vCPUs (AMD EPYC, Intel Xeon).", "melt and quench of the insulator on the channel with PET-MAD, 10 runs (216 atoms): 495 to 1,370 s each on 16 vCPUs (AMD EPYC, Intel Xeon).", "r²SCAN relaxation of the stack in our DFT code, 10 runs (216 atoms): 96 to 228 s each on 16 vCPUs (AMD EPYC, Intel Xeon)."]}